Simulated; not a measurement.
{"formula": "RbNaMgP2O7", "space_group": "Pna2_1", "property": "effective masses", "method": {"name": "r²SCAN without spin–orbit coupling or phonons, as the bare bands' conductivity masses, averaged over each edge's carriers at 300 K", "program": "The DFT code and BoltzTraP2 26.3.1", "known_error": "We have no test on bands as narrow as its holes', whose masses depend strongly on the functional, and whose real carriers often hop as small polarons, while in our tests the electrons' masses of 12 semiconductors were 8% off HSE06's."}, "notes": ["A carrier's mass is the harmonic mean over directions.", "The distance to the next band is the least at one k-point, among the states within 0.1 eV of the edge.", "Values are capped at 50 mₑ. A heavier mass is only rough, and the interpolation's noise can make it far too light.", "The remaining notes are on the crystal's structure and ground state.", "The gap in r²SCAN is typically 20 to 30% too narrow, by our tests."], "values": {"electron_mass_mₑ": 0.55, "electron_masses_by_direction_mₑ": {"along c": 0.52, "along b": 0.55, "along a": 0.56}, "electron_density_of_states_mass_mₑ": 0.54, "effective_density_of_conduction_states_at_300_K_per_cm3": 1e+19, "conduction_bottom_at": "Γ", "distance_to_the_next_conduction_band_eV": 0.54, "hole_mass_mₑ": 4.0, "hole_masses_by_direction_mₑ": {"along b": 1.4, "along a": "over 50", "along c": "over 50"}, "hole_density_of_states_mass_mₑ": 8.3, "effective_density_of_valence_states_at_300_K_per_cm3": 6e+20, "valence_top_at": "Γ", "distance_to_the_next_valence_band_eV": 0.0}, "structure": {"cell": {"a": 14.702, "b": 5.161, "c": 9.472}, "sites": [["Rb", "4a", 0.0929, 0.0126, 0], ["Na", "4a", 0.1471, 0.5453, 0.3319], ["Mg", "4a", 0.1835, 0.0073, 0.5854], ["P", "4a", 0.0531, 0.4863, 0.6161], ["P", "4a", 0.2164, 0.4978, 0.7757], ["O", "4a", 0.0458, 0.5252, 0.1527], ["O", "4a", 0.0847, 0.7421, 0.5531], ["O", "4a", 0.0873, 0.2633, 0.5246], ["O", "4a", 0.107, 0.4565, 0.7684], ["O", "4a", 0.2341, 0.784, 0.7474], ["O", "4a", 0.2419, 0.413, 0.9234], ["O", "4a", 0.2432, 0.8156, 0.1661]], "relaxed_in": "r²SCAN", "starting_structure": "a measured one from the Crystallography Open Database"}, "ground_state": {"method": "r²SCAN", "program": "dft", "energy_above_hull_meV_per_atom": 0, "magnetic_order": "none"}, "notes_on_the_results": {"notes": ["Holes, whose edge lies at Γ: 1.36 mₑ along b, 81 along a and 89 along c, with a harmonic mean of 3.95. Their density-of-states mass, with all bands and valleys, is 8.30 mₑ. At the edge's own wavevector, the next band lies 0.03 eV lower. Among the states within 0.1 eV of the edge, that vertical distance falls to zero."]}, "run_times": {"this_property": ["r²SCAN single point with band energies, 6 runs (48 atoms, 16 k-points): from 41 s (bands at 45 k-points) to 2.3 min (bands at 320 k-points) on 16 vCPUs, summing to 9.2 min.", "BoltzTraP2, band interpolation and Boltzmann transport (48 atoms, 6 bands, 259 irreducible k-points): 4 s on 4 vCPUs (Intel Xeon).", "Together these used 2.5 vCPU-hours."]}}